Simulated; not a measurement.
{"formula": "K2ZrH6", "space_group": "Ama2", "property": "spin–orbit splittings at the band edges", "method": {"name": "r²SCAN with spin–orbit coupling", "program": "dft", "known_error": "In our tests on 11 semiconductors with no atom heavier than tellurium, r²SCAN's split-off energies were typically 5% under the measured ones (in Carrier and Wei, arXiv:cond-mat/0403409), while its gaps are usually too narrow, and its spin splittings have had only one test against measurement (Sakano et al., arXiv:1205.3005)."}, "notes": ["The bands, and so the gap, were made self-consistent with spin–orbit coupling, with no atom moved.", "Coordinates of k are in the reciprocal axes of the conventional cell.", "The remaining notes are on the crystal's structure and ground state.", "The gap in r²SCAN is typically 20 to 30% too narrow, by our tests."], "caution": "The crystal's structure or ground state is in some doubt; see the notes after the results.", "structure": {"cell": {"a": 6.399, "b": 11.488, "c": 6.448}, "sites": [["K", "8c", 0.0034, 0.163, 0], ["Zr", "4b", 0.25, 0.4611, 0.0308], ["H", "4a", 0, 0, 0.3154], ["H", "4b", 0.25, 0.3155, 0.1827], ["H", "4b", 0.25, 0.3284, 0.8329], ["H", "4b", 0.25, 0.4866, 0.3325], ["H", "8c", 0.0518, 0.0941, 0.5938]], "relaxed_in": "r²SCAN", "starting_structure": "a guess, made by putting other elements into another crystal's structure, and relaxing or resizing it with learned potentials"}, "values": {"r²SCAN_gap_without_the_coupling_eV": 3.62, "r²SCAN_gap_with_the_coupling_eV": 3.61, "valence_top_at": "zone-boundary point k = (0, 1, 0)", "conduction_bottom_at": "near k = (0.01, 0.58, 0.44)", "valence_spin_splitting_meV": 0, "valence_spin_splitting_coefficient_α_eV_Å": "under 0.05", "conduction_spin_splitting_meV": 3, "conduction_spin_splitting_coefficient_α_eV_Å": 0.09}, "ground_state": {"method": "r²SCAN", "program": "dft", "energy_above_hull_meV_per_atom": 9, "magnetic_order": "none"}, "notes_on_the_results": {"notes": ["Without the coupling, neither edge is a threefold level that lies clear of the other bands, so no split-off energy is given.", "Spins at the valence edge: the band's two branches lie within 1 meV of each other. Near the zone-boundary point k = (0, 1, 0) they have no splitting that is linear in k, or one with a coefficient under 0.05 eV Å. The fit gives about 0.011, which is too small to be resolved here.", "Spins at the conduction edge: the band's two branches lie 2.6 meV apart. The edge lies 0.071 Å⁻¹ from the zone-boundary point k = (0, 0.5, 0.5), where time reversal makes them meet, and under 1 meV lower than the band there. Near that point they part by 2αk, with a linear coefficient α of 0.09 eV Å along [1 0 0] and next to nothing across it. The edge was found in a direction in which α is under 0.05 eV Å. The spins keep mostly to one axis, roughly along [0 1 −2]. Their component along it makes up 92% of their squared length, with each direction of k weighted by its splitting squared. The points that are equivalent to it, or nearly, have other axes, and over them all the share is 59%. Rashba's pattern makes up 33% of the spins' squared length, with the same weights.", "The remaining notes are on the crystal's structure and ground state.", "The crystal's relaxation began in space group Cc with 18 atoms in the primitive cell, and ended within 0.03 Å of the higher symmetry of space group Ama2.", "The crystal lies 9 meV per atom above another structure of this formula, one from our own calculations in space group P-62m."]}, "run_times": {"this_property": ["r²SCAN+SOC single point with band energies (18 atoms, 36 k-points, with a search for the band edges over many further k-points): 37 s on 16 vCPUs (Intel Xeon)."]}}